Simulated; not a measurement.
{"material": "amorphous Si₄₅Li₂₉La₁₇B₉ oxide", "family": "silicate glasses and oxynitrides", "design": {"base": "Si", "second": "B", "second_percent": 9, "third": "La", "third_percent": 17, "fourth": "Li", "fourth_percent": 29, "nitrogen": 0}, "nominal_atomic_percent": {"B": 3.7, "La": 6.98, "Li": 11.91, "O": 58.93, "Si": 18.48}, "method": "One cell of this glass, which learned potentials quenched from the melt and DFT then relaxed. One cell's values scatter about the glass's. Springs kept the hot anions from pairing. So fast a quench leaves more disorder than a real glass has, and the composition may really crystallise or unmix. VASP then calculated the cells in r²SCAN+rVV10 at one k-point, without spin. A cell counts as relaxed if no force is over 0.15 eV/Å. A learned potential proposes how the ions follow a strain or a field, and directions in which it slides are pinned. That can leave one cell's modulus a fifth too high. The moduli are Voigt's averages, an upper bound. Neighbours are counted within 1.32 times the cation's usual distance to its three nearest anions, and their means are over the cations. The mean bond length averages each kind of bond's median. The formation energy is from the elements' crystals and molecules, whose runs had their own cutoff and k-meshes, with no correction. The electrons' responses are plain r²SCAN's. The spectrum is of independent electrons on a finer mesh, with the empty bands raised by HSE06's shift. Tauc's line is fitted where α is 30,000 to 200,000 per cm, and no gap is given where it ends well below the cells' lowest transitions. The index is at 633 nm, from ε∞ in a finite field, with that spectrum's dispersion.", "check_against_measurements": {"summary": "Against measurements on dense films and bulk glasses of oxides and oxynitrides, this method's mean error, and its root-mean-square error in a change, were: density 1% low and 5% (45 cases); Young's modulus 18% low and 21% (29 cases); index 1% high and 3% (34 cases); dielectric constant κ 3% low and 37% (76 cases); Tauc gap 13% low and 23% (31 cases, and 1 with no value). Over amorphous materials of all sorts, they were 1% high and 2% for 50 bond lengths, and 1% high and 13% for 53 coordination numbers. No formation energy or thermal conductivity was compared.", "properties": {"density": {"bar": "met", "least_change_taken_as_resolved": "12%"}, "Young's modulus": {"bar": "missed, with an error in a change of 21% (23% among films), against a bar of 11% and 64% for predicting no change", "least_change_taken_as_resolved": "26%"}, "refractive index": {"bar": "missed, with an error in a change of 4.1% among films, against a bar of 3.5% and 19% for predicting no change", "least_change_taken_as_resolved": "7%"}, "dielectric constant κ": {"bar": "missed, with an error in a change of 37% (45% among films), against a bar of 15% and 90% for predicting no change", "least_change_taken_as_resolved": "57%"}, "Tauc gap": {"bar": "missed, with an error in a change of 23%, against a bar of 9% and 39% for predicting no change", "least_change_taken_as_resolved": "26%"}, "mean bond length": {"bar": "missed, with an error in a change of 2.7% among films, against a bar of 2% and 22% for predicting no change", "least_change_taken_as_resolved": "4%"}, "mean coordination number": {"bar": "missed, with an error in a change of 13% (15% among films), against a bar of 10% and 69% for predicting no change", "least_change_taken_as_resolved": "17%"}}}, "atoms_in_the_cell": {"B": 3, "La": 7, "Li": 12, "O": 59, "Si": 19}, "density_g_per_cm3": 3.265, "youngs_modulus_gpa": 70.931, "mean_coordination": 4.439, "mean_bond_length_angstrom": 1.952, "formation_energy_ev_per_atom": -3.028, "static_dielectric_constant": 7.822, "refractive_index": 1.637, "tauc_gap_ev": 6.678, "bulk_modulus_gpa": 48.436, "shear_modulus_gpa": 28.238, "electronic_dielectric_constant": 2.644, "hse06_gap_between_levels_at_gamma_ev": 6.176, "failures": [], "structure_from_the_learned_potential": {"cubic_cell_side_angstrom": 10.944, "positions_angstrom": {"B": [[10.417, 10.243, 2.647], [7.509, 1.014, 10.105], [6.118, 2.516, 9.047]], "La": [[0.509, 9.919, 5.902], [10.914, 4.625, 0.423], [0.632, 2.327, 3.781], [4.296, 6.376, 2.113], [5.216, 3.057, 4.128], [3.106, 8.709, 10.364], [3.923, 10.767, 2.79]], "Li": [[7.871, 6.985, 0.221], [2.19, 7.391, 7.778], [6.344, 8.611, 8.788], [5.196, 5.963, 5.238], [10.707, 1.634, 7.602], [10.623, 6.821, 6.086], [5.975, 5.857, 10.215], [8.092, 5.055, 5.6], [7.586, 10.114, 2.531], [9.279, 8.956, 0.72], [8.617, 2.93, 3.034], [6.179, 1.739, 1.172]], "O": [[1.955, 7.377, 1.371], [10.004, 2.511, 1.792], [6.061, 10.785, 1.576], [7.644, 0.775, 6.087], [8.021, 9.264, 7.585], [2.943, 0.209, 7.051], [9.987, 6.829, 10.79], [7.193, 9.363, 5.053], [3.639, 8.735, 7.955], [7.223, 6.856, 9.189], [4.105, 6.439, 10.554], [8.066, 0.252, 9.162], [6.208, 1.466, 9.949], [3.113, 1.724, 4.767], [5.496, 9.276, 10.246], [0.059, 0.831, 0.092], [7.238, 3.316, 5.394], [9.344, 10.841, 1.921], [8.396, 4.986, 7.57], [1.044, 7.958, 9.179], [8.219, 1.421, 0.243], [4.352, 1.925, 1.816], [1.576, 7.577, 6.043], [9.078, 2.559, 7.241], [6.116, 5.431, 3.593], [4.656, 8.689, 1.646], [10.687, 6.989, 2.982], [8.721, 5.203, 2.631], [1.791, 5.09, 10.189], [9.677, 8.5, 5.628], [5.061, 2.667, 8.233], [0.277, 4.502, 2.946], [7.189, 3.359, 9.029], [10.262, 10.745, 7.706], [9.74, 7.064, 8.124], [7.579, 7.07, 6.491], [6.9, 3.317, 2.327], [5.461, 10.336, 6.761], [1.979, 2.571, 0.675], [6.597, 5.723, 1.05], [9.421, 2.174, 4.597], [7.437, 8.648, 1.127], [1.807, 8.571, 3.674], [2.777, 2.89, 7.182], [4.693, 4.34, 6.066], [3.811, 4.988, 8.45], [5.683, 0.524, 4.327], [9.819, 5.508, 5.051], [0.032, 9.229, 1.882], [10.679, 10.629, 3.879], [0.905, 1.434, 6.088], [9.789, 3.68, 9.538], [3.356, 4.185, 2.441], [3.465, 9.312, 5.351], [4.1, 3.867, 10.852], [3.734, 6.828, 4.425], [1.636, 0.7, 2.349], [9.609, 9.133, 9.721], [2.627, 10.868, 0.117]], "Si": [[6.458, 10.776, 5.538], [9.067, 10.112, 8.528], [3.917, 9.851, 6.861], [5.997, 9.33, 0.828], [0.917, 7.945, 2.426], [4.132, 3.763, 7.434], [3.363, 5.102, 10.019], [8.342, 2.23, 5.773], [8.182, 6.534, 7.971], [8.675, 3.631, 8.421], [2.68, 7.895, 4.915], [10.448, 7.684, 9.502], [2.508, 1.591, 6.26], [9.666, 1.209, 0.958], [3.453, 3.127, 1.227], [8.169, 8.56, 6.094], [10.12, 5.541, 3.507], [1.585, 0.948, 0.747], [7.099, 4.937, 2.363]]}}, "structure_relaxed_by_dft": {"cubic_cell_side_angstrom": 10.928, "positions_angstrom": {"B": [[10.412, 10.238, 2.656], [7.47, 1.002, 10.092], [6.087, 2.502, 9.038]], "La": [[0.494, 9.895, 5.912], [10.889, 4.625, 0.432], [0.642, 2.339, 3.785], [4.289, 6.37, 2.111], [5.211, 3.047, 4.107], [3.121, 8.697, 10.339], [3.903, 10.745, 2.778]], "Li": [[7.873, 6.973, 0.221], [2.194, 7.353, 7.776], [6.327, 8.605, 8.754], [5.21, 5.964, 5.229], [10.698, 1.634, 7.63], [10.626, 6.796, 6.092], [5.965, 5.855, 10.19], [8.05, 5.046, 5.59], [7.582, 10.102, 2.561], [9.274, 8.927, 0.737], [8.617, 2.929, 3.023], [6.187, 1.75, 1.181]], "O": [[1.965, 7.369, 1.366], [9.997, 2.52, 1.77], [6.06, 10.773, 1.587], [7.663, 0.747, 6.063], [8.005, 9.236, 7.561], [2.947, 0.217, 7.054], [9.972, 6.83, 10.79], [7.165, 9.333, 5.027], [3.649, 8.712, 7.934], [7.213, 6.851, 9.175], [4.098, 6.432, 10.534], [8.016, 0.249, 9.133], [6.166, 1.461, 9.953], [3.104, 1.722, 4.76], [5.501, 9.261, 10.236], [0.057, 0.823, 0.074], [7.214, 3.292, 5.396], [9.337, 10.843, 1.934], [8.385, 4.967, 7.568], [1.04, 7.974, 9.172], [8.2, 1.403, 0.238], [4.344, 1.922, 1.814], [1.581, 7.576, 6.036], [9.056, 2.538, 7.242], [6.119, 5.423, 3.582], [4.642, 8.685, 1.648], [10.673, 6.992, 2.983], [8.724, 5.198, 2.608], [1.784, 5.075, 10.163], [9.659, 8.471, 5.605], [5.047, 2.663, 8.204], [0.295, 4.51, 2.945], [7.17, 3.334, 9.024], [10.244, 10.726, 7.713], [9.727, 7.055, 8.114], [7.559, 7.041, 6.472], [6.902, 3.307, 2.311], [5.468, 10.329, 6.76], [1.979, 2.563, 0.658], [6.593, 5.713, 1.033], [9.419, 2.189, 4.591], [7.433, 8.632, 1.151], [1.818, 8.578, 3.662], [2.757, 2.901, 7.167], [4.685, 4.331, 6.038], [3.809, 4.994, 8.423], [5.668, 0.535, 4.323], [9.794, 5.495, 5.049], [0.037, 9.226, 1.879], [10.672, 10.615, 3.892], [0.894, 1.43, 6.088], [9.766, 3.659, 9.545], [3.35, 4.19, 2.419], [3.472, 9.318, 5.337], [4.102, 3.856, 10.816], [3.738, 6.827, 4.417], [1.602, 0.704, 2.348], [9.569, 9.122, 9.716], [2.638, 10.84, 0.148]], "Si": [[6.454, 10.756, 5.522], [9.03, 10.099, 8.515], [3.923, 9.845, 6.852], [5.995, 9.318, 0.838], [0.922, 7.942, 2.42], [4.123, 3.765, 7.41], [3.356, 5.093, 9.992], [8.335, 2.216, 5.767], [8.169, 6.516, 7.956], [8.655, 3.61, 8.419], [2.685, 7.898, 4.906], [10.427, 7.684, 9.494], [2.497, 1.591, 6.257], [9.649, 1.209, 0.947], [3.453, 3.122, 1.21], [8.149, 8.532, 6.068], [10.107, 5.542, 3.505], [1.578, 0.943, 0.742], [7.098, 4.93, 2.347]]}}, "run_times": ["melt and quench on the learned potential PET-MAD-S 1.6 (with VASP's single points, to correct its pressure), 6 runs (97 to 104 atoms): 6,857 to 7,786 s each on 4 vCPUs (AMD EPYC).", "r²SCAN+rVV10 relaxation in VASP, 6 runs (97 to 104 atoms): 276 to 689 s each on 16 vCPUs (AMD EPYC, Intel Xeon).", "r²SCAN response to a field in VASP, 4 runs (98 to 104 atoms): 1,065 to 2,296 s each on 16 vCPUs (AMD EPYC, Intel Xeon).", "r²SCAN+rVV10 force constants in VASP, 4 runs (98 to 104 atoms): 518 to 803 s each on 16 vCPUs (AMD EPYC, Intel Xeon).", "r²SCAN+rVV10 elastic constants in VASP, 5 runs (97 to 104 atoms): 1,026 to 1,355 s each on 16 vCPUs (AMD EPYC, Intel Xeon).", "HSE06 levels in VASP, 4 runs (98 to 104 atoms): 147 to 265 s each on 16 vCPUs (AMD EPYC, Intel Xeon).", "r²SCAN optical spectrum in VASP, 4 runs (98 to 104 atoms): 458 to 1,405 s each on 16 vCPUs (AMD EPYC, Intel Xeon).", "r²SCAN response to a field in VASP (again, by damped steps, as the Born charges had missed their sum rule), 2 runs (98 to 104 atoms): 2,049 to 2,329 s each on 16 vCPUs (AMD EPYC).", "r²SCAN+rVV10 elastic constants in VASP, with no result: 1,503 s on 16 vCPUs (AMD EPYC)."]}